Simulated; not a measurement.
{"fragment": "Al(C2H5)F", "formula": "AlC2H5F", "face": "RuAl(100)", "about": "Part of a network of reactions for the thermal atomic layer deposition of RuAl on itself. The slab was cut from the crystal at rev-vdW-DF2's lattice (a = 2.993 Å), and is 8.8 Å thick, with its lowest 57% of atoms held and Al outermost. In rev-vdW-DF2 it had the lowest surface energy of 8 endings of 5 low-index faces that aren't polar, each in its smallest cell, at chemical potentials midway between those of the film's equilibria with its two neighbouring solids. In rev-vdW-DF2's tests of this slab with Cl, CO and an adatom, a finer k-mesh than the energies' moved an energy of adsorption by up to 0.02 eV (0.9%), a wider cell (where the site was the same) by 0.02 eV (0.9%), and more held layers by 0.02 eV (1.2%), where the percentages are of those energies' mean size.", "method": "Plane-wave PAW DFT. rev-vdW-DF2 made the structures and vibrations, from starts that learned potentials proposed, and r²SCAN+rVV10, optB88-vdW and RPBE are single points on those structures. optB88-vdW is close kin to rev-vdW-DF2, so their agreement shows little, and RPBE has no dispersion, so it binds large fragments too weakly. A star marks what is adsorbed. Each fragment is alone in its cell on a clean face, where a film that grows is crowded and rough. Energies are electronic, with no zero-point energy unless they say so. The slab is Al48Ru36, with its lowest 48 atoms held, in a cell of 1.07 nm² by 27.5 Å, with a dipole correction. Its k-mesh is 2×2 shifted for structures and 3×3 for energies, which are extrapolated from a Gaussian smearing of 0.2 eV. Each energy had a search for lower electronic states. rev-vdW-DF2's also tested for a magnet, and the other methods have spin only where it found one. Free molecules and solids were relaxed in rev-vdW-DF2 too, in cells and meshes of their own, and each method has one cutoff for them and the slab. Atoms count as bonded within 1.22 times the sum of their covalent radii plus 0.1 Å, and hollows of different stacking aren't told apart. Wavenumbers are with the slab held still, so by the reduced mass the stretch of a bond to one of its atoms is too low, by up to about half where that atom is much the lighter.", "search": "The learned potential PET-MAD relaxed 112 starts, which were made by docking it at random sites. It then tried 64 changes to the lowest. Another learned potential relaxed 144 more starts. DFT relaxed 5 of the proposed structures.", "known_errors": ["Against 9 binding energies of H, O and small molecules on Ru, Rh and Ir, derived from measurements, the mean absolute error was 0.33 eV (29% of the mean size) in rev-vdW-DF2, 0.49 (43%) in r²SCAN+rVV10, 0.33 (29%) in optB88-vdW and 0.29 (25%) in RPBE. In rev-vdW-DF2, all of them were too strong. RPBE's error is mostly that of NH₃ and two alkanes, which it binds too weakly or not at all. In rev-vdW-DF2, 7 differences between them of over 0.2 eV (0.61 on average) were 25% off, and 100% had the right sign. So rev-vdW-DF2 missed our pass mark (0.2 eV and 25%, with differences under 50% off and 85% right in sign). Trends between faces are barely tested. No measured case had a halogen, a precursor or a large ligand, or was on Mo or a compound.", "In all 26 whole reactions that were checked against tabulated enthalpies (of metal halides, carbonyls and RuO₄), all four methods put the way from the gaseous precursor to the film too far uphill, by a mean 1.6 to 1.9 eV a molecule (47% to 57% of the mean size). Their spread doesn't show this error, and how it's shared among the steps is unknown.", "A random 75 early fragments were searched again, about three times as hard and from another seed. In rev-vdW-DF2 that found a state over 0.1 eV lower (3% of a mean formation energy) in 6 of them, by at most 0.8 eV. The larger ones among them had had about 50 to 65 starts on PET-MAD, where later ones have 112."], "first_starts_that_became_something_else_on_PET-MAD": {"AlF* + C2H5*": 1}, "formation_energy_eV": {"reaction": "Al(solid) + 2 CH4(g) + HF(g) → Al(C2H5)F* + 2 H2(g)", "rev-vdW-DF2": -0.9, "r²SCAN+rVV10": -0.85, "optB88-vdW": -1.16, "RPBE": -0.11, "range": "1.05 eV, 139% of their mean size (0.31 eV without RPBE)", "signs": "agree"}, "in_rev-vdW-DF2": {"bonded": "Al to 4 Al and 1 Ru; F to 1 Al", "bonds_to_the_slab_Å": {"Al1–Ru(s)": [2.44], "Al1–Al(s)": [2.68, 2.84, 2.85, 2.97], "F9–Al(s)": [1.9]}, "own_bonds_Å": {"Al1–C2": 1.97, "C2–H3": 1.1, "C2–H4": 1.1, "C2–C5": 1.53, "C5–H6": 1.1, "C5–H7": 1.1, "C5–H8": 1.1, "Al1–F9": 1.84}, "bader_charge_e": 0.25, "bader_charges_e": {"Al1": 1.96, "C2": -0.67, "H3": -0.01, "H4": -0.01, "C5": 0.02, "H6": -0.03, "H7": -0.03, "H8": -0.01, "F9": -0.97}, "work_function_eV": {"clean": 3.36, "with_it": 3.44}, "d_band_centre_of_the_bonded_atoms_when_clean_eV": -1.24, "largest_move_of_a_slab_atom_Å": 0.55, "poses_and_their_eV_above_it_on_the_structures_mesh": [["Al to 4 Al and 1 Ru; F to 1 Al", 0.0], ["Al to 4 Al and 1 Ru; F to 1 Al", 0.03], ["Al to 4 Al and 1 Ru; C to 1 Al; F to 1 Al", 0.26]], "structure_Å": "Al1 0.00 0.00 1.72; C2 -0.83 -0.14 3.51; H3 -0.58 0.78 4.06; H4 -0.31 -0.96 4.05; C5 -2.34 -0.38 3.52; H6 -2.62 -1.32 3.01; H7 -2.89 0.44 3.01; H8 -2.75 -0.45 4.54; F9 1.78 0.35 2.03; Ru(s) -0.14 -0.03 -0.71; Al(s) -0.60 2.22 0.06; Al(s) 2.14 0.43 0.17; Al(s) -2.40 -0.49 0.03; Al(s) 0.29 -2.29 0.06"}, "run_times": ["a search for a fragment's poses with the learned potential PET-MAD (93 atoms): 604 s on 16 vCPUs (Intel Xeon).", "relaxations with a learned potential, and not DFT (93 atoms): 25 s on one shared H100.", "rev-vdW-DF2 relaxation of a slab, 6 runs (84 to 93 atoms): 28 to 2,265 s each on 16 vCPUs (AMD EPYC, Intel Xeon).", "rev-vdW-DF2 single point on a slab, with a search for lower electronic states, 3 runs (84 to 93 atoms): 16 to 289 s each on 16 vCPUs (AMD EPYC).", "r²SCAN+rVV10 single point on a slab, with a search for lower electronic states, 2 runs (84 to 93 atoms): 105 to 138 s each on 16 vCPUs (AMD EPYC).", "optB88-vdW single point on a slab, with a search for lower electronic states, 2 runs (84 to 93 atoms): 30 to 336 s each on 16 vCPUs (AMD EPYC, Intel Xeon).", "RPBE single point on a slab, with a search for lower electronic states, 2 runs (84 to 93 atoms): 25 to 32 s each on 16 vCPUs (AMD EPYC).", "rev-vdW-DF2 force constants of an adsorbate by finite differences in the DFT code, 2 runs (93 atoms): 310 to 1,307 s each on 16 vCPUs (AMD EPYC, Intel Xeon)."]}